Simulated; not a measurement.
{"formula": "KSr2UO5", "space_group": "Immm", "property": "effective masses", "method": {"name": "r²SCAN+U without spin–orbit coupling or phonons, as the bare bands' conductivity masses, averaged over each edge's carriers at 300 K", "program": "The DFT code and BoltzTraP2 26.3.1"}, "notes": ["A carrier's mass is the harmonic mean over directions.", "The distance to the next band is the least at one k-point, among the states within 0.1 eV of the edge.", "The masses are averaged over magnetic domains.", "The moments are held in their order, which a real crystal may have lost at 300 K. Another order, even of nearly the same energy, can halve or double a heavy mass.", "Values are capped at 50 mₑ. A heavier mass is only rough, and the interpolation's noise can make it far too light.", "These masses can depend strongly on the U, and with the same U two codes differed by a quarter in one of our tests. Real carriers in such a crystal may hop as small polarons, which are left out.", "In reality an actinide's 5f bands are much changed by spin–orbit coupling and by correlation, which are left out, so the figures for any edge that is made of them are only a rough guide.", "The remaining notes are on the crystal's structure and ground state.", "The ground state's moments on uranium are the spins alone, without the orbital moments that spin–orbit coupling brings. The real moments on uranium, and their order, may be quite different, or they may vanish.", "In our tests on UO₂, CeO₂ and CeF₃, the gap in r²SCAN+U was about 1 to 3 eV too narrow (against the measured gaps in Chen and Kaltsoyannis, J. Phys. Chem. C 126, 11426, 2022; Lukens et al., Chemical Science, 2023; and Itoh et al., Journal of Luminescence, 2009).", "With spin–orbit coupling a gap in r²SCAN+U is usually too narrow, so it needn't be nearer the real one than the gap without.", "r²SCAN+U can choose the wrong magnetic order, or give one to a crystal that really has none."], "caution": "Some of these results are doubtful; see the notes after them.", "values": {"electron_mass_mₑ": 2.6, "electron_masses_by_direction_mₑ": {"along a": 2.3, "along c": 2.7, "along b": 2.8}, "electron_density_of_states_mass_mₑ": 3.2, "effective_density_of_conduction_states_at_300_K_per_cm3": 1.4e+20, "distance_to_the_next_conduction_band_of_its_spin_eV": 0.05, "hole_mass_mₑ": "over 50", "hole_masses_by_direction_mₑ": {"along b": "over 50", "along c": "over 50", "along a": "over 50"}, "hole_density_of_states_mass_mₑ": 32, "effective_density_of_valence_states_at_300_K_per_cm3": 4.5e+21, "distance_to_the_next_valence_band_of_its_spin_eV": 1.34}, "structure": {"cell": {"a": 4.328, "b": 6.288, "c": 11.848}, "sites": [["K", "2a", 0, 0, 0], ["Sr", "4j", 0.5, 0, 0.2774], ["U", "2c", 0.5, 0.5, 0], ["O", "2d", 0.5, 0, 0.5], ["O", "8l", 0, 0.2239, 0.3638]], "relaxed_in": "r²SCAN+U (U = 1 eV on uranium)", "starting_structure": "a calculated one from the Alexandria database"}, "ground_state": {"method": "r²SCAN+U", "program": "dft", "energy_above_hull_meV_per_atom": 50, "magnetic_order": "antiferromagnetic"}, "notes_on_the_results": {"notes": ["Holes: 280 mₑ along b, 600 along c and 1200 along a, with a harmonic mean of 500. Their density-of-states mass, with all bands and valleys, is 32.0 mₑ. At the edge's own wavevector, the next band of its spin lies 1.36 eV lower. Among the states within 0.1 eV of the edge, that vertical distance falls to about 1.34 eV.", "The magnetic cell is twice as large as the crystal's primitive cell. That folds the bands, so the next band can be the same one, brought from another wavevector."], "on_the_method": {"known_error": "We have no test on magnets or on bands as narrow as its holes', whose masses depend strongly on the functional and the U, and whose real carriers often hop as small polarons."}}, "run_times": {"this_property": ["r²SCAN+U single point with band energies, 6 runs (18 atoms, 144 k-points, spin-polarised): from 22 s (bands at 58 k-points) to 2.4 min (bands at 296 k-points) on 16 vCPUs, summing to 7.9 min.", "BoltzTraP2, band interpolation and Boltzmann transport (18 atoms, 16 bands, 401 irreducible k-points): 11 s on 4 vCPUs (AMD EPYC).", "Together these used 2.1 vCPU-hours."]}}